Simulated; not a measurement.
{"formula": "Rb2SmInI6", "space_group": "R3", "property": "effective masses", "method": {"name": "r²SCAN+rVV10 without spin–orbit coupling or phonons, as the bare bands' conductivity masses, averaged over each edge's carriers at 300 K", "program": "Our DFT code and BoltzTraP2 26.3.1", "known_error": "We have no test with 4f electrons in the core, and in our tests against HSE06 with spin–orbit coupling, r²SCAN's mean masses were 8% off for the electrons of 12 semiconductors and 13% off for the holes of nine, which were mostly too light."}, "notes": ["A carrier's mass is the harmonic mean over directions.", "The distance to the next band is the least at one k-point, among the states within 0.1 eV of the edge.", "Spin–orbit coupling on its heavy atoms can change the masses markedly.", "Real 4f levels, which are left out, can lie within the gap, and then take the place of a band edge.", "Coordinates of k are in the reciprocal axes of the conventional cell.", "The remaining notes are on the crystal's structure and ground state.", "Sm is calculated as trivalent, with its 4f electrons held in the core, so their moment and levels are left out. Its PAW file is pslibrary's, regenerated with an added f projector that was set by agreement with VASP.", "Sm's empty 4f level may really lie below the conduction band, and narrow the gap.", "The ground state leaves out spin–orbit coupling, which may narrow its gap.", "The gap in r²SCAN+rVV10 is usually too narrow, unless a real 4f level lies inside it."], "structure": {"cell": {"a": 8.905, "c": 20.527}, "sites": [["Rb", "3a", 0, 0, 0], ["Rb", "3a", 0, 0, 0.482], ["Sm", "3a", 0, 0, 0.7131], ["In", "3a", 0, 0, 0.2198], ["I", "9b", 0.0176, 0.4133, 0.461], ["I", "9b", 0.0783, 0.7083, 0.2904]], "relaxed_in": "r²SCAN+rVV10", "starting_structure": "a calculated one from the Alexandria database"}, "values": {"electron_mass_mₑ": 0.87, "electron_density_of_states_mass_mₑ": 2.0, "effective_density_of_conduction_states_at_300_K_per_cm3": 7.2e+19, "conduction_bottom_at": "zone-boundary point k = (0.5, 0, 0.5)", "distance_to_the_next_conduction_band_eV": 0.19, "hole_mass_mₑ": 1.1, "hole_masses_by_direction_mₑ": {"in the ab plane": 0.99, "along c": 1.6}, "hole_density_of_states_mass_mₑ": 1.9, "effective_density_of_valence_states_at_300_K_per_cm3": 6.5e+19, "valence_top_at": "zone-boundary point k = (0, 0, 1.5)", "distance_to_the_next_valence_band_eV": 0.95}, "ground_state": {"method": "r²SCAN+rVV10", "program": "our DFT code", "energy_above_hull_meV_per_atom": 61, "magnetic_order_without_4f_moments": "none"}, "run_times": {"this_property": ["Our DFT code, r²SCAN+rVV10 single point with band energies (10 atoms, 3×3×3 k-mesh, bands at 23 k-points): 12 s on 4 vCPUs (AMD EPYC).", "Our DFT code, r²SCAN+rVV10 single point with band energies, 5 runs (10 atoms, 3×3×3 k-mesh): from 8 s (bands at 57 k-points) to 2.8 min (bands at 320 k-points) on 16 vCPUs, summing to 4.8 min.", "BoltzTraP2, band interpolation and Boltzmann transport (10 atoms, 4 bands, 496 irreducible k-points): 16 s on 4 vCPUs (AMD EPYC).", "Together these used 79 vCPU-minutes."]}}